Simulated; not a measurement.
{"material": "amorphous SiO₂/largely crystalline HfO₂ with an oxide layer of 75% Ce and 25% Gd", "family": "dipole layers between amorphous silica and largely crystalline hafnia", "design": {"dopant": "Ce", "codopant": "Gd", "share": 25}, "added_cations_1e14_per_cm2": {"Ce": 5.44, "Gd": 1.81}, "method": "Learned potentials made this structure. NEP89 quenched the two films, and PET-MAD relaxed them, and then, with every mass set to 25 u, melted the middle of the stack at 5000 K, held it at 3200 K for 4.5 ps, cooled it to 1400 K in 9 ps and then to 100 K, and relaxed it. r²SCAN in VASP at 420 eV (PAW, Γ point, dipole correction) then relaxed it for up to 12 steps, towards 0.12 eV/Å. Atoms tagged 0 stayed where the potentials put them, and those tagged 2 moved as one body. A threshold shift is the vacuum step of a blank, which is the same stack with a layer of HfO₂, less this stack's. The learned potential is poor for open 4f shells, so it melted Y in place of Gd, and only the DFT relaxation tells the two apart. There Gd is trivalent, with its 4f electrons held in the core, so their levels are left out of the gap. Our DFT code has no PAW file of Eu, Gd or Yb with 4f in the core, so VASP calculated these cells. The undoped ones are our DFT code's.", "check_against_measurements": "This method missed its check: for six elements, differences between mean shifts were 0.32 V off, where 0.25 was allowed and predicting no change gives 0.44. That supports a large change's direction, and not its size. The other quantities are unchecked. No measured shift was compared for Ce. Measured with Gd alone, in other stacks: about −0.35 V from a cap of unknown dose, though +0.11 V without the gate's silicon overlayer (Caraveo-Frescas et al., Applied Physics Letters, 2012).", "limits": "There is no silicon channel, gate metal or fixed charge, and the layer was put at the interface by hand. The potentials have no explicit long-range electrostatics. PET-MAD's energies favour large dipoles more than r²SCAN's do, so it probably exaggerates differences between layers. The slab's free faces can set its gap. The melt's height is fixed by an assumed volume for each oxide, which the added thickness mostly repeats.", "note": "This is one small glass. Its step scatters from glass to glass by 0.6 to 1.2 V, depending on the layer, so only the mean of many is a prediction. A state's shares are of its weight inside VASP's PAW spheres, and another division would give other shares.", "zero_of_the_shifts": "The blank only adds HfO₂ to HfO₂, which should shift nothing, yet its vacuum step lies 0.26 ± 0.05 V from that of the stack with no layer, for an unknown cause. So the zero of these shifts is unsure by about that much, and those from the blank were mostly more negative than the measured ones.", "threshold_shift_of_all_cells_V": {"mean": -0.508, "standard_error": 0.065, "cells": 121, "mean_from_the_stack_with_no_layer": -0.233}, "r2SCAN": {"vacuum_step_hafnia_less_silica_eV": -0.45, "slab_gap_eV": 1.007, "highest_filled_state_shares": {"Si": 0.0, "O": 0.84, "Hf": 0.03, "Ce": 0.12, "Gd": 0.01}, "lowest_empty_state_shares": {"Si": 0.0, "O": 0.02, "Hf": 0.0, "Ce": 0.98, "Gd": 0.0}, "threshold_shift_V": -1.416, "largest_force_left_eV_per_angstrom": 0.108, "dopants": {"Ce": {"effective_coordination_number": 5.44, "oxygen_bond_angstrom": 2.269, "share_of_its_oxygens_on_Si": 0.37, "share_of_its_oxygens_on_Hf": 0.56}, "Gd": {"effective_coordination_number": 5.19, "oxygen_bond_angstrom": 2.264, "share_of_its_oxygens_on_Si": 0.5, "share_of_its_oxygens_on_Hf": 0.7}}, "Si_O_Si_bridges": 40, "oxygens_on_one_Si": 16, "O_O_bonds": 0}, "structure_from_the_learned_potentials": {"cell_angstrom": [10.5, 10.5, 29.0], "elements": "Si O O O O Si O Si O O O O O O O O Si O O O O Si Si O Si Si Si Si O O O O O O O O O Si O O O Si Si O O O Si O Si Si Si Si O O Si O O O O O O O Si Si O O Si Si O Si O O O O O O O Hf O O O O O O Hf Hf Hf Hf Hf Hf Hf O O Hf Hf Hf Hf Hf Hf Hf Hf Hf Hf O O O O O Hf O O O Hf O O Hf O O O O O O O O O O O O O Hf O O Hf O O O O O Hf O O O O O O O O O O Ce O O O O Ce Ce Ce O O O Gd Gd Ce O O O Ce", "tags": "00000110011001011111111110001000100000011011111001110100100101001111111022111212111212111222212111111221221221112122111222122212221122221112211211111111111111111111111", "positions_angstrom": [[9.438, 1.567, 7.153], [3.667, 6.087, 7.312], [10.252, 8.343, 5.532], [7.912, 2.169, 7.306], [0.241, 3.894, 8.434], [9.713, 9.273, 11.653], [7.506, 7.98, 9.746], [0.986, 3.529, 7.06], [6.335, 0.138, 7.067], [5.569, 2.057, 11.63], [4.483, 8.68, 13.981], [3.45, 8.221, 8.835], [4.907, 9.695, 5.175], [1.392, 2.054, 10.413], [9.073, 8.654, 8.032], [3.961, 6.467, 11.854], [9.138, 3.783, 12.134], [9.48, 8.43, 16.035], [10.012, 8.165, 10.508], [4.931, 6.12, 14.198], [0.101, 9.316, 12.988], [5.349, 6.253, 10.996], [6.877, 8.778, 11.008], [9.456, 4.541, 10.745], [10.396, 5.074, 9.532], [6.342, 1.71, 7.422], [2.511, 9.424, 8.245], [1.383, 8.343, 5.736], [2.261, 1.229, 12.813], [2.467, 2.821, 7.183], [5.47, 8.047, 7.116], [5.261, 2.635, 6.606], [6.285, 10.183, 16.35], [9.355, 0.16, 6.372], [1.267, 4.969, 6.386], [10.402, 2.577, 6.297], [9.43, 6.233, 8.772], [3.481, 10.419, 5.587], [10.253, 1.352, 8.547], [1.623, 10.154, 9.362], [5.214, 6.451, 9.386], [2.72, 5.62, 6.066], [2.688, 1.938, 11.401], [1.212, 5.589, 10.339], [5.888, 1.724, 9.003], [5.976, 10.068, 10.602], [9.435, 5.264, 14.679], [7.583, 8.795, 5.787], [6.082, 9.27, 6.252], [5.334, 1.065, 10.381], [4.05, 7.222, 13.416], [9.026, 7.695, 9.285], [2.229, 6.995, 5.302], [10.14, 0.278, 11.032], [9.071, 9.065, 6.443], [2.196, 9.582, 5.017], [3.127, 3.444, 11.837], [1.453, 8.596, 7.342], [3.56, 4.339, 5.399], [6.005, 4.805, 11.278], [3.37, 10.364, 7.227], [8.297, 5.931, 15.631], [4.518, 7.212, 8.124], [3.714, 2.834, 6.086], [8.116, 9.236, 11.95], [8.653, 4.76, 13.338], [1.51, 0.56, 16.323], [6.314, 3.419, 12.121], [2.484, 4.296, 14.349], [0.595, 0.821, 9.785], [6.084, 7.552, 11.705], [3.457, 1.497, 5.156], [0.317, 9.855, 21.957], [3.821, 2.081, 22.165], [6.897, 6.007, 17.982], [4.513, 0.94, 15.285], [3.991, 1.122, 18.554], [7.32, 0.609, 23.545], [8.287, 1.494, 16.821], [7.316, 9.855, 21.958], [2.0, 0.668, 20.151], [5.458, 3.566, 20.276], [2.079, 3.386, 20.362], [5.568, 7.016, 23.976], [7.154, 4.785, 19.795], [3.819, 0.608, 23.544], [8.921, 2.251, 18.546], [7.543, 9.863, 19.878], [2.094, 7.255, 18.45], [2.068, 8.446, 22.441], [9.068, 3.2, 22.461], [9.066, 4.574, 23.93], [2.069, 1.759, 23.981], [0.074, 1.036, 13.282], [5.568, 8.446, 22.441], [0.397, 9.855, 19.765], [2.165, 2.133, 18.681], [4.528, 9.327, 15.89], [5.538, 7.486, 18.588], [3.8, 4.822, 19.842], [3.708, 10.039, 19.811], [7.317, 5.866, 23.555], [3.817, 5.866, 23.555], [5.42, 7.548, 16.459], [9.067, 7.015, 23.976], [5.566, 9.82, 23.908], [0.311, 0.47, 15.224], [2.066, 4.574, 23.93], [5.569, 3.198, 22.462], [6.821, 1.033, 19.107], [3.903, 6.254, 18.358], [0.27, 3.164, 18.39], [0.318, 5.865, 23.554], [10.461, 3.003, 12.652], [3.816, 4.606, 21.976], [0.319, 0.609, 23.544], [5.602, 6.124, 20.156], [0.13, 6.208, 14.101], [9.286, 0.588, 19.617], [0.317, 4.607, 21.974], [5.568, 4.574, 23.929], [7.318, 4.608, 21.975], [2.194, 8.636, 20.218], [0.318, 2.084, 22.165], [9.071, 9.818, 23.909], [2.067, 7.015, 23.974], [0.955, 0.501, 17.865], [3.818, 7.329, 22.159], [0.317, 7.329, 22.157], [9.068, 8.445, 22.441], [9.007, 3.414, 20.34], [9.177, 8.695, 20.372], [2.07, 3.198, 22.461], [9.069, 1.758, 23.983], [7.318, 7.329, 22.158], [7.32, 2.084, 22.166], [3.039, 3.884, 18.113], [8.74, 0.829, 13.684], [0.251, 4.734, 19.821], [5.571, 1.758, 23.983], [2.069, 9.821, 23.909], [1.974, 5.938, 20.037], [5.55, 8.986, 20.22], [3.813, 9.854, 21.956], [2.431, 7.152, 13.535], [3.844, 8.845, 18.132], [2.18, 2.056, 16.333], [7.826, 2.935, 11.803], [0.399, 8.416, 18.361], [5.926, 1.772, 17.326], [0.479, 5.791, 18.03], [7.377, 8.572, 18.367], [7.356, 3.489, 18.232], [10.197, 4.132, 15.568], [9.035, 7.173, 17.786], [1.826, 5.212, 12.419], [6.086, 5.491, 15.834], [5.127, 3.529, 16.186], [2.432, 9.77, 15.927], [2.037, 6.845, 16.398], [8.397, 10.318, 15.535], [0.943, 8.142, 14.909], [3.948, 2.591, 14.333], [3.711, 1.026, 10.47], [5.848, 3.572, 13.642], [8.999, 5.859, 19.664], [1.608, 4.613, 16.387]]}, "structure_after_r2SCAN": {"cell_angstrom": [10.5, 10.5, 29.0], "elements": "Si O O O O Si O Si O O O O O O O O Si O O O O Si Si O Si Si Si Si O O O O O O O O O Si O O O Si Si O O O Si O Si Si Si Si O O Si O O O O O O O Si Si O O Si Si O Si O O O O O O O Hf O O O O O O Hf Hf Hf Hf Hf Hf Hf O O Hf Hf Hf Hf Hf Hf Hf Hf Hf Hf O O O O O Hf O O O Hf O O Hf O O O O O O O O O O O O O Hf O O Hf O O O O O Hf O O O O O O O O O O Ce O O O O Ce Ce Ce O O O Gd Gd Ce O O O Ce", "tags": "00000110011001011111111110001000100000011011111001110100100101001111111022111212111212111222212111111221221221112122111222122212221122221112211211111111111111111111111", "positions_angstrom": [[9.438, 1.567, 7.153], [3.667, 6.087, 7.312], [10.252, 8.343, 5.532], [7.912, 2.169, 7.306], [0.241, 3.894, 8.434], [9.711, 9.302, 11.616], [7.507, 7.96, 9.736], [0.986, 3.529, 7.06], [6.335, 0.138, 7.067], [5.663, 2.025, 11.618], [4.417, 8.639, 13.871], [3.45, 8.221, 8.835], [4.907, 9.695, 5.175], [1.424, 2.072, 10.353], [9.073, 8.654, 8.032], [3.972, 6.416, 11.781], [9.206, 3.834, 12.09], [9.469, 8.499, 15.86], [10.017, 8.178, 10.489], [4.734, 6.048, 14.192], [0.117, 9.355, 12.928], [5.372, 6.223, 10.955], [6.877, 8.748, 11.002], [9.689, 4.713, 10.829], [10.484, 5.138, 9.473], [6.342, 1.71, 7.422], [2.511, 9.424, 8.245], [1.383, 8.343, 5.736], [2.268, 1.255, 12.737], [2.467, 2.821, 7.183], [5.47, 8.047, 7.116], [5.261, 2.635, 6.606], [6.246, 10.31, 16.229], [9.355, 0.16, 6.372], [1.267, 4.969, 6.386], [10.402, 2.577, 6.297], [9.43, 6.233, 8.772], [3.481, 10.419, 5.587], [10.253, 1.352, 8.547], [1.636, 10.154, 9.364], [5.244, 6.451, 9.355], [2.72, 5.62, 6.066], [2.723, 1.949, 11.335], [1.369, 5.663, 10.129], [5.91, 1.718, 9.001], [5.98, 10.032, 10.583], [9.433, 5.25, 14.648], [7.583, 8.795, 5.787], [6.082, 9.27, 6.252], [5.372, 1.042, 10.372], [3.966, 7.18, 13.336], [9.026, 7.694, 9.278], [2.229, 6.995, 5.302], [10.134, 0.3, 10.983], [9.071, 9.065, 6.443], [2.196, 9.582, 5.017], [3.195, 3.454, 11.719], [1.453, 8.596, 7.342], [3.56, 4.339, 5.399], [6.045, 4.778, 11.178], [3.37, 10.364, 7.227], [8.324, 5.996, 15.558], [4.518, 7.212, 8.124], [3.714, 2.834, 6.086], [8.119, 9.223, 11.933], [8.669, 4.787, 13.281], [1.555, 0.671, 16.145], [6.414, 3.414, 12.026], [2.424, 4.305, 14.138], [0.614, 0.829, 9.762], [6.112, 7.503, 11.697], [3.457, 1.497, 5.156], [0.383, 9.98, 21.696], [3.887, 2.206, 21.905], [6.954, 6.147, 17.84], [4.51, 0.968, 15.044], [4.053, 1.25, 18.354], [7.386, 0.734, 23.285], [8.292, 1.565, 16.647], [7.382, 9.98, 21.698], [2.068, 0.784, 19.932], [5.512, 3.691, 19.994], [2.153, 3.506, 20.123], [5.634, 7.141, 23.716], [7.205, 4.902, 19.57], [3.885, 0.732, 23.284], [8.976, 2.376, 18.322], [7.624, 10.006, 19.648], [2.156, 7.351, 18.251], [2.134, 8.571, 22.181], [9.135, 3.324, 22.201], [9.132, 4.698, 23.67], [2.135, 1.884, 23.72], [0.101, 1.087, 13.181], [5.634, 8.571, 22.181], [0.468, 9.974, 19.522], [2.226, 2.25, 18.482], [4.523, 9.413, 15.75], [5.61, 7.627, 18.41], [3.866, 4.953, 19.617], [3.762, 10.158, 19.592], [7.383, 5.99, 23.295], [3.884, 5.991, 23.295], [5.505, 7.651, 16.272], [9.133, 7.14, 23.716], [5.633, 9.945, 23.648], [0.319, 0.558, 15.097], [2.132, 4.698, 23.67], [5.635, 3.322, 22.202], [6.915, 1.209, 18.964], [3.985, 6.399, 18.175], [0.342, 3.268, 18.188], [0.384, 5.99, 23.294], [10.524, 3.046, 12.594], [3.882, 4.73, 21.716], [0.385, 0.734, 23.284], [5.671, 6.259, 19.966], [0.182, 6.164, 14.151], [9.363, 0.691, 19.345], [0.383, 4.732, 21.714], [5.634, 4.699, 23.669], [7.384, 4.732, 21.715], [2.267, 8.756, 19.964], [0.384, 2.209, 21.905], [9.137, 9.943, 23.649], [2.133, 7.14, 23.714], [1.023, 0.624, 17.688], [3.884, 7.454, 21.899], [0.383, 7.454, 21.897], [9.134, 8.569, 22.181], [9.057, 3.519, 20.084], [9.246, 8.806, 20.093], [2.136, 3.323, 22.201], [9.135, 1.883, 23.723], [7.384, 7.453, 21.898], [7.386, 2.208, 21.906], [3.061, 4.028, 17.888], [8.758, 0.914, 13.502], [0.32, 4.836, 19.596], [5.637, 1.883, 23.723], [2.135, 9.945, 23.649], [2.031, 6.045, 19.816], [5.61, 9.118, 19.982], [3.879, 9.979, 21.696], [2.34, 7.142, 13.322], [3.923, 8.983, 17.891], [2.249, 2.153, 16.142], [7.93, 3.008, 11.607], [0.502, 8.545, 18.1], [5.971, 1.898, 17.189], [0.54, 5.913, 17.825], [7.421, 8.734, 18.135], [7.415, 3.63, 17.971], [10.144, 4.075, 15.517], [9.083, 7.304, 17.657], [1.8, 5.197, 12.259], [6.111, 5.572, 15.745], [5.112, 3.619, 16.025], [2.457, 9.869, 15.752], [2.156, 6.922, 16.22], [8.346, 10.365, 15.359], [0.964, 8.224, 14.809], [4.033, 2.698, 14.181], [3.754, 1.02, 10.446], [6.013, 3.609, 13.558], [9.067, 5.95, 19.467], [1.609, 4.704, 16.189]]}, "run_times": ["melt and quench of 2 cells with the learned potential PET-MAD, 64 runs (167 atoms): 2,707 to 6,148 s each on 4 vCPUs (AMD EPYC, Intel Xeon).", "r²SCAN relaxation in VASP, 127 runs (167 atoms): 1,610 to 22,745 s each on 16 vCPUs (AMD EPYC, Intel Xeon).", "HSE06 single point in VASP, 4 runs (167 atoms): 1,684 to 2,945 s each on 16 vCPUs (AMD EPYC, Intel Xeon).", "r²SCAN relaxation in VASP, with no result as it passed its time limit: 24,004 s on 16 vCPUs (Intel Xeon)."]}